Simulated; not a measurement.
{"formula": "LiBaGdS3", "space_group": "C2/m", "property": "effective masses", "method": {"name": "r²SCAN without spin–orbit coupling or phonons, as the bare bands' conductivity masses, averaged over each edge's carriers at 300 K", "program": "The DFT code and BoltzTraP2 26.3.1", "known_error": "We have no test on magnets, whose masses depend strongly on the functional."}, "notes": ["A carrier's mass is the harmonic mean over directions.", "The distance to the next band is the least at one k-point, among the states within 0.1 eV of the edge.", "Spin–orbit coupling on its heavy atoms can change the masses markedly.", "The moments are held in their order, which a real crystal may have lost at 300 K. Another order, even of nearly the same energy, can halve or double a heavy mass.", "The remaining notes are on the crystal's structure and ground state.", "The gap in r²SCAN is typically 20 to 30% too narrow, by our tests.", "r²SCAN can choose the wrong magnetic order, or give one to a crystal that really has none."], "caution": "The crystal's structure or ground state is in some doubt; see the notes after the results.", "values": {"electron_mass_mₑ": 0.47, "electron_masses_by_direction_mₑ": {"along b": 0.34, "along c": 0.43, "normal to the bc plane": 0.9}, "electron_density_of_states_mass_mₑ": 0.5, "effective_density_of_conduction_states_at_300_K_per_cm3": 8.9e+18, "distance_to_the_next_conduction_band_of_its_spin_eV": 0.75, "hole_mass_mₑ": 2.0, "hole_masses_by_direction_mₑ": {"at 27° from [101]": 1.2, "at 11° from [10−1]": 2.7, "along b": 3.8}, "hole_density_of_states_mass_mₑ": 2.5, "effective_density_of_valence_states_at_300_K_per_cm3": 1e+20, "distance_to_the_next_valence_band_of_its_spin_eV": 0.07}, "structure": {"cell": {"a": 17.313, "b": 4.094, "c": 8.61, "beta": 103.98}, "sites": [["Li", "4i", 0.006, 0, 0.7008], ["Ba", "4i", 0.3641, 0, 0.9341], ["Gd", "4i", 0.3358, 0, 0.4182], ["S", "2a", 0, 0, 0], ["S", "2d", 0, 0.5, 0.5], ["S", "4i", 0.1693, 0, 0.3647], ["S", "4i", 0.1702, 0, 0.7992]], "relaxed_in": "r²SCAN", "starting_structure": "a calculated one from the Open Quantum Materials Database"}, "ground_state": {"method": "r²SCAN", "program": "dft", "energy_above_hull_meV_per_atom": 16, "magnetic_order": "antiferromagnetic"}, "notes_on_the_results": {"notes": ["The magnetic cell is twice as large as the crystal's primitive cell. That folds the bands, so the next band can be the same one, brought from another wavevector.", "The remaining notes are on the crystal's structure and ground state.", "The crystal lies 16 meV per atom above another structure of this formula, one from OQMD in space group Cmcm."]}, "run_times": {"this_property": ["r²SCAN single point with band energies, 6 runs (24 atoms, 96 k-points, spin-polarised): from 75 s (bands at 50 k-points) to 3.8 min (bands at 320 k-points) on 16 vCPUs (Intel Xeon), summing to 14 min.", "BoltzTraP2, band interpolation and Boltzmann transport (24 atoms, 14 bands, 661 irreducible k-points): 30 s on 4 vCPUs (AMD EPYC).", "Together these used 3.9 vCPU-hours."]}}